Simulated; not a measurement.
{"formula": "Cu2InAlSe3S", "space_group": "P1", "property": "surface energy and band edges", "of": {"face": "(0 1 0)", "terminations": ["Se, with In at 0.69 Å beneath it as cut", "Cu, with Se at 0.87 Å beneath it as cut"]}, "method": {"name": "r²SCAN on a slab, with HSE06 for the band edges that are marked so", "program": "dft", "known_error": "In our tests on ten faces, ionisation energies were on average 0.4 eV off in HSE06 and 0.8 in r²SCAN, and up to 1.1 and 1.7 too low (MgO), and seven faces' affinities 0.3 and 0.4 eV off on average, and up to 0.9 and 1.2; the surface energy is untested."}, "notes": ["The cut breaks 5.7 Cu–Se (2.44 Å), 2.8 Cu–S (2.29 Å) and 2.8 In–Se (2.60 Å) bonds per nm², for the two new faces together.", "The slab's two sides differ, so its energy and stress are their means, and any pair of numbers is in the order of the terminations.", "The slab is bare and stoichiometric. A learned potential (PET-OMat) chose its cut and starting positions, from which r²SCAN relaxed it, with its middle held. A reconstruction may have been missed.", "The remaining notes are on the crystal's structure and ground state.", "r²SCAN puts Cu's and Ag's filled d levels too high, so such a compound's gap is typically 0.6 to 1.1 eV too narrow, and can close."], "caution": "Some of these results are doubtful; see the notes after them.", "structure": {"cell": {"a": 5.62, "b": 5.626, "c": 6.855, "alpha": 113.94, "beta": 113.94, "gamma": 90.16}, "sites": [["Cu", "1a", 0, 0, 0], ["Cu", "1a", 0.2374, 0.7029, 0.472], ["In", "1a", 0.7251, 0.2295, 0.4848], ["Al", "1a", 0.4758, 0.473, 0.9921], ["Se", "1a", 0.1289, 0.624, 0.7517], ["Se", "1a", 0.5946, 0.0918, 0.7514], ["Se", "1a", 0.8626, 0.8275, 0.2236], ["S", "1a", 0.3441, 0.3604, 0.2231]], "relaxed_in": "r²SCAN", "starting_structure": "a calculated one from the Open Quantum Materials Database", "slab": {"atoms": 32, "thickness_A": 20.2, "surface_cell": {"a": 5.62, "b": 6.85, "gamma": 66.1}}}, "values": {"mean_surface_energy_J_per_m2": 0.45, "ionisation_energy_eV": [5.22, 5.21], "electron_affinity_eV": [4.42, 4.41], "ionisation_energy_hse06_eV": [5.8, 5.82], "electron_affinity_hse06_eV": [4.21, 4.23], "mean_tensile_surface_stress_averaged_over_directions_N_per_m": 0.0, "outer_atoms_move_out_from_slab_middle_A": [{"Se": 0.07}, {"Cu": -1.13}]}, "ground_state": {"method": "r²SCAN", "program": "dft", "energy_above_hull_meV_per_atom": 24, "magnetic_order": "none"}, "notes_on_the_results": {"notes": ["Relaxing moves Cu atoms by up to 1.3 Å, so the values are of a face that has rearranged, and may no longer end as it was cut."]}, "run_times": {"this_property": ["The learned potential PET-OMat, first guess at the structure, which DFT may not use (8 atoms): 10 s on 4 vCPUs (AMD EPYC).", "The learned potential PET-OMat, screening and relaxations of candidate slabs, 3 runs (at most 128 atoms): from 44 s (1 face) to 3.6 min (13 faces) on 16 vCPUs (AMD EPYC), summing to 5.2 min.", "r²SCAN single point, 12 runs (25 k-points, cell with vacuum): from 19 s to 51 s (both of those: 24 atoms) on 16 vCPUs, summing to 8.0 min.", "r²SCAN single point, 7 runs: from 16 s (8 atoms, 175 k-points) to 21 s (24 atoms, 9 k-points, cell with vacuum) on 4 vCPUs (AMD EPYC), summing to 2.1 min.", "r²SCAN relaxation in a fixed cell, 8 runs (16 k-points, cell with vacuum, 5 steps): from 35 s (24 atoms) to 71 s (32 atoms) on 16 vCPUs (Intel Xeon), summing to 6.5 min.", "r²SCAN single point with band energies, 4 runs (32 atoms, 25 k-points, bands at 29 k-points, cell with vacuum): 62 s to 4.2 min each on 16 vCPUs (Intel Xeon), summing to 8.4 min.", "r²SCAN single point with band energies, 2 runs (8 atoms, bands at 1 k-point): 20 s (100 k-points) and 24 s (5×5×5 k-mesh) on 4 vCPUs (Intel Xeon).", "HSE06 single point (8 atoms, 100 k-points): 23 s on 16 vCPUs (AMD EPYC).", "HSE06 single point, 4 runs (24 atoms, 9 k-points, cell with vacuum): 59 s to 2.0 min each on 16 vCPUs (Intel Xeon), summing to 6.1 min.", "Together these used 9.4 vCPU-hours.", "These runs were for 4 cuts of its faces together."]}}